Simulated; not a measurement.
{"property": "local vibrational modes of a defect", "host": "germanium", "formula": "Ge", "defect": "Si on a site of Ge paired with an interstitial O", "symbol": "Si_Ge–O_i", "charge": "0", "space_group_of_the_host": "Fd-3m", "series": ["Local modes of an interstitial O paired with another defect, in germanium", "Local modes of Si_Ge–O_i in germanium, by charge", "Local modes of Si_Ge–O_i(0) across hosts"], "method": "Every value is calculated by DFT, and not measured, in the plane-wave PAW program VASP 6.6.1, and is in the meta-GGA r²SCAN unless it's under another method's name. The cell has 64 sites, on the measured lattice (at 298 K, doi:10.1107/S0021889875010965), with a shifted 2×2×2 k-mesh, a cutoff of 500 eV and the PAW files Ge_d, O_GW_new and Si. Each run began with a rough one in PBEsol. The form and spin that it starts from were the lowest at this charge in HSE06, in a search of many sites, shapes and spins in our DFT code, on an earlier build, in which this charge is stable for some Fermi levels. That leaves out states whose carrier spreads into the host's bands. Such a search misses a lower form in about 4% of cases. r²SCAN relaxed that start, and moved each light atom (Si#2 and O#1) by ±0.02 Å along three axes. The other force constants began as the perfect supercell's in r²SCAN, with guessed springs for new bonds. Those that a local mode needs were then calculated, by further moves along it, until at least 95% of it lay along calculated moves. That analysis is by our own code. To compare methods, r²SCAN, the screened hybrid HSE06 and the GGAs PBEsol and RPBE were each set to relax the defect in a cell of 64 sites with one k-point, and to move it there along the highest of those modes, up to three (only the highest of a degenerate set), allowing for a small change in their shape. All keep that one lattice. Each method's own would change its values. There is no dispersion term, spin–orbit coupling, temperature or zero-point expansion of the lattice.", "lab_check": "For modes of heavier atoms, r²SCAN passed a check against 45 measured lines in semiconductors, with none in an oxide. It found no mode for one. Its harmonic values of the rest were 2.0% off on average and 9% at worst, and its changes between defects in one host were 8% off, with the right sign in 269 of the 270 that were over 3%. HSE06 was about 2% off, and PBEsol and RPBE 3 to 4% too low. Over both H and heavier atoms, 45 isotope shifts were 4.6% off. Most of the measured lines were read in abstracts, reviews and tables, and no mode in a gap of the host's bands was among them.", "known_error": "No larger cell was tried in this host. In silicon, a cell of this size with this k-mesh mostly gave wavenumbers up to 3% lower than one of 216 sites, and another structure for H beside Pt or Ag. Harder PAW files at 950 eV changed 115 defects' modes by 0.5% on average and 7% at most. Moving every atom changed three defects' by at most 0.2%. A mode near a band's edge can count as local in one cell and not in another, and one can be missed if it's weakly localised, above all in a gap, or if it lies mostly on a displaced neighbour. Under 1,000 cm⁻¹ HSE06's values, which come from its forces, are now and then rough. ", "definitions": "A local mode here lies outside the perfect crystal's phonon bands (over 1% above their top, or in a gap and 2.5% clear of them), and has at least 30% of its kinetic energy on the light atoms and their neighbours. The defect's other atoms may have modes of their own, which are given apart, and only where they were calculated and lie over 2% above the bands. The point group is that of the atoms within about 3 Å of the defect, to 0.05 Å. Modes that it makes degenerate are given as one, at their mean, since the cell's shape and its k-points can split them, and can lower the point group too. Wavenumbers are harmonic unless they're called anharmonic, and are for each element's commonest isotope. Whether a mode shows in infrared absorption or Raman scattering isn't calculated. A light atom's force constants and own wavenumbers are with every other atom held, along its three principal axes, and aren't lines of a spectrum. Its quartiles are those of the wavenumbers among which its kinetic energy along that axis is shared once all atoms move. Inside the host's bands these are rough, since they rest mostly on the perfect crystal's force constants, and are no sharp lines. A small v is a vacancy.", "structure_in_r²SCAN": {"shape": "One O lies between the sites, with 1 Si at 1.61 Å and 1 Ge at 1.79 Å. One Si lies 0.33 Å from a 4-fold site of Ge, with 1 O at 1.61 Å and 3 Ge at 2.37 to 2.38 Å. Those two atoms are 1.61 Å apart.", "point_group": "Cs", "atoms_Å": {"O#1": "0.000 0.000 0.000", "Si#2": "-1.272 -0.701 -0.694", "Ge#3": "0.568 1.193 1.200", "Ge#4": "0.161 -2.035 -2.027", "Ge#5": "-2.586 0.884 -1.895", "Ge#6": "-2.584 -1.902 0.892"}, "largest_force_left_eV/Å": 0.009}, "electrons_in_r²SCAN": {"net_spin_μB": 0, "least_gap_within_one_spin_at_the_k_point_eV": 0.84, "energies_of_other_net_spins_above_it_unrelaxed_with_64_sites_and_one_k_point_eV": {"2 μB": 0.95}}, "top_of_the_host's_phonon_bands_in_r²SCAN": "297 cm⁻¹, from the force constants of a perfect cell of 216 sites.", "local_modes": [{"r²SCAN_wavenumber_cm⁻¹": 1020, "degeneracy": 1, "lies": "244% above the host's phonon bands", "motion": "It's shared by O#1 and Si#2.", "shares_of_its_kinetic_energy": {"O#1": 0.78, "Si#2": 0.21}, "moves_for_a_longest_of_1": {"O#1": "0.65 0.54 0.54", "Si#2": "-0.31 -0.17 -0.17", "Ge#3": "-0.02 -0.04 -0.04"}, "changes_of_bonds_with_those_moves": {"O#1–Si#2": 1.37, "Si#2–Ge#5": -0.14, "Si#2–Ge#6": -0.15, "O#1–Ge#3": -0.98}, "direction_of_O#1's_move": "5° from a ⟨111⟩ direction", "isotopes_in_r²SCAN": [{"change": "³⁰Si in place of ²⁸Si at Si#2", "wavenumber_cm⁻¹": 1013, "shift_cm⁻¹": -7.0}, {"change": "¹⁸O in place of ¹⁶O at O#1", "wavenumber_cm⁻¹": 975, "shift_cm⁻¹": -45.1}], "by_method_with_64_sites_and_one_k_point_cm⁻¹": {"r²SCAN": 1022, "HSE06": 1042, "PBEsol": 967, "RPBE": 957}, "methods'_range_as_%_of_their_mean": 8.5}, {"r²SCAN_wavenumber_cm⁻¹": 497, "degeneracy": 1, "lies": "68% above the host's phonon bands", "shares_of_its_kinetic_energy": {"Si#2": 0.48, "O#1": 0.29, "Ge#3": 0.21}, "moves_for_a_longest_of_1": {"O#1": "0.28 -0.67 -0.69", "Si#2": "-0.86 -0.32 -0.32", "Ge#3": "0.13 0.26 0.27", "Ge#5": "0.05 -0.03 0.03", "Ge#6": "0.05 0.03 -0.03"}, "changes_of_bonds_with_those_moves": {"O#1–Si#2": 0.59, "Si#2–Ge#4": 0.17, "Si#2–Ge#5": -0.48, "Si#2–Ge#6": -0.49, "O#1–Ge#3": 1.22}, "direction_of_Si#2's_move": "27° from a ⟨111⟩ direction", "isotopes_in_r²SCAN": [{"change": "³⁰Si in place of ²⁸Si at Si#2", "wavenumber_cm⁻¹": 489, "shift_cm⁻¹": -8.2}, {"change": "¹⁸O in place of ¹⁶O at O#1", "wavenumber_cm⁻¹": 489, "shift_cm⁻¹": -8.4}], "by_method_with_64_sites_and_one_k_point_cm⁻¹": {"r²SCAN": 492, "HSE06": 496, "PBEsol": 477, "RPBE": 476}, "methods'_range_as_%_of_their_mean": 4.1}, {"r²SCAN_wavenumber_cm⁻¹": 415, "degeneracy": 1, "lies": "40% above the host's phonon bands", "motion": "It mainly stretches Ge#4–Si#2.", "shares_of_its_kinetic_energy": {"Si#2": 0.8, "Ge#4": 0.14, "Ge#5": 0.02, "Ge#6": 0.02}, "moves_for_a_longest_of_1": {"Si#2": "-0.53 0.60 0.59", "Ge#3": "-0.03 -0.06 -0.06", "Ge#4": "0.15 -0.15 -0.15", "Ge#5": "0.06 -0.08 0.02", "Ge#6": "0.06 0.01 -0.08"}, "changes_of_bonds_with_those_moves": {"Si#2–Ge#4": 1.25, "Si#2–Ge#5": -0.49, "Si#2–Ge#6": -0.47, "O#1–Ge#3": -0.13}, "direction_of_Si#2's_move": "3° from a ⟨111⟩ direction", "isotopes_in_r²SCAN": [{"change": "³⁰Si in place of ²⁸Si at Si#2", "wavenumber_cm⁻¹": 404, "shift_cm⁻¹": -11.1}], "by_method_with_64_sites_and_one_k_point_cm⁻¹": {"r²SCAN": 416, "HSE06": 422, "PBEsol": 404, "RPBE": 413}, "methods'_range_as_%_of_their_mean": 4.5}, {"r²SCAN_wavenumber_cm⁻¹": 406, "degeneracy": 1, "lies": "37% above the host's phonon bands", "motion": "Si#2 moves to and fro between Ge#5 and Ge#6, lengthening one distance as it shortens the other: an asymmetric stretch.", "shares_of_its_kinetic_energy": {"Si#2": 0.79, "Ge#6": 0.1, "Ge#5": 0.1}, "moves_for_a_longest_of_1": {"O#1": "0.00 -0.08 0.08", "Si#2": "0.00 0.70 -0.71", "Ge#5": "0.09 -0.16 0.11", "Ge#6": "-0.09 -0.11 0.16"}, "changes_of_bonds_with_those_moves": {"Si#2–Ge#5": -1.04, "Si#2–Ge#6": 1.04}, "direction_of_Si#2's_move": "1° from a ⟨110⟩ direction", "isotopes_in_r²SCAN": [{"change": "³⁰Si in place of ²⁸Si at Si#2", "wavenumber_cm⁻¹": 395, "shift_cm⁻¹": -10.8}]}], "light_atoms_in_r²SCAN": [{"atom": "Si#2", "neighbours_Å": {"O#1": 1.61, "Ge#4": 2.369, "Ge#5": 2.383, "Ge#6": 2.384}, "principal_axes": [{"axis": "-0.80 -0.42 -0.42", "force_constant_eV/Å²": 35.5, "own_wavenumber_cm⁻¹": 587, "quartiles_cm⁻¹": [240, 500, 500]}, {"axis": "-0.59 0.57 0.57", "force_constant_eV/Å²": 14.8, "own_wavenumber_cm⁻¹": 379, "quartiles_cm⁻¹": [420, 420, 420]}, {"axis": "0.00 -0.70 0.71", "force_constant_eV/Å²": 13.9, "own_wavenumber_cm⁻¹": 368, "quartiles_cm⁻¹": [410, 410, 410]}]}, {"atom": "O#1", "neighbours_Å": {"Si#2": 1.61, "Ge#3": 1.785}, "angle_between_them_°": 146, "principal_axes": [{"axis": "-0.63 -0.55 -0.55", "force_constant_eV/Å²": 49.3, "own_wavenumber_cm⁻¹": 915, "quartiles_cm⁻¹": [1020, 1020, 1020]}, {"axis": "-0.78 0.43 0.45", "force_constant_eV/Å²": 4.77, "own_wavenumber_cm⁻¹": 285, "quartiles_cm⁻¹": [160, 220, 270]}, {"axis": "0.01 -0.71 0.70", "force_constant_eV/Å²": 0.97, "own_wavenumber_cm⁻¹": 129, "quartiles_cm⁻¹": [30, 130, 140]}]}], "bonds_by_method_with_64_sites_and_one_k_point_Å": {"O#1–Si#2": {"r²SCAN": 1.609, "HSE06": 1.605, "PBEsol": 1.625, "RPBE": 1.629}}, "host_crystal": {"primitive_cell_Å": ["0.0000 2.8289 -2.8289", "-2.8285 -2.8288 0.0000", "0.0000 2.8289 2.8289"], "supercell_matrices": {"64 sites": [[2, 4, 2], [2, 0, 2], [2, 0, -2]]}}, "run_times": ["r²SCAN relaxation, force constants and local modes, in VASP, in the small cell, on a 2×2×2 k-mesh (65 atoms): 7,604 s on 32 vCPUs (AMD EPYC).", "r²SCAN relaxation and displacements, in VASP, in the small cell (65 atoms): 2,235 s on 16 vCPUs (Intel Xeon).", "HSE06 relaxation and displacements, in VASP, in the small cell (65 atoms): 4,563 s on 32 vCPUs (Intel Xeon).", "PBEsol relaxation and displacements, in VASP, in the small cell (65 atoms): 2,315 s on 16 vCPUs (AMD EPYC).", "RPBE relaxation and displacements, in VASP, in the small cell (65 atoms): 1,322 s on 16 vCPUs (Intel Xeon).", "r²SCAN single point at another spin, in VASP, in the small cell (65 atoms): 375 s on 32 vCPUs (AMD EPYC)."]}